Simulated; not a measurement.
{"formula": "LaCoB3O7", "space_group": "Cmme", "property": "surface energy and band edges", "of": {"face": "(1 1 0)", "terminations": ["O, with LaCo at 0.47 Å beneath it as cut", "BO, with O at 0.58 Å beneath it as cut"]}, "method": {"name": "r²SCAN+U (U = 2.3 eV on Co) on a slab", "program": "dft"}, "notes": ["The slab's two sides differ, so its energy and stress are their means, and any pair of numbers is in the order of the terminations.", "With a U, the d or f electrons at a face may have several states, and no other was sought.", "The slab is bare and stoichiometric. A learned potential (PET-OMat) chose its cut.", "The remaining notes are on the crystal's structure and ground state.", "In our tests on oxides, the gap in r²SCAN with a U missed measured ones by 0.5 eV on average, and was about as often too wide as too narrow.", "r²SCAN+U can choose the wrong magnetic order, or give one to a crystal that really has none."], "caution": "Some of these results are doubtful; see the notes after them.", "values": {"mean_surface_energy_J_per_m2": null, "ionisation_energy_eV": null, "electron_affinity_eV": null}, "structure": {"cell": {"a": 8.038, "b": 11.854, "c": 4.652}, "sites": [["La", "4e", 0.25, 0.25, 0], ["Co", "4c", 0, 0, 0], ["B", "4b", 0.25, 0, 0.5], ["B", "8m", 0, 0.1352, 0.4601], ["O", "4g", 0, 0.25, 0.3262], ["O", "8m", 0, 0.14, 0.7624], ["O", "16o", 0.1476, 0.0764, 0.321]], "relaxed_in": "r²SCAN+U (U = 2.3 eV on Co)", "starting_structure": "a guess, made by putting other elements into another crystal's structure, and relaxing or resizing it with learned potentials", "slab": {"atoms": 144, "thickness_A": 20.0, "surface_cell": {"a": 8.54, "b": 8.54, "gamma": 114.0}}}, "ground_state": {"method": "r²SCAN+U", "program": "dft", "energy_above_hull_meV_per_atom": 0, "magnetic_order": "antiferromagnetic"}, "notes_on_the_results": {"notes": ["As cut, the slab has an electric field inside, from a polar cut or from charge that passes between its sides, and it wasn't relaxed. Another termination of this face needn't have one. Such a field tilts a slab's levels, and makes its energy depend on its thickness. So its figures are unreliable, and none is given as a value.", "The cut breaks 12.0 La–O (2.52 to 2.67 Å), 6.0 B–O (1.48 to 1.52 Å) and 6.0 Co–O (1.99 to 2.11 Å) bonds per nm², for the two new faces together."], "on_the_method": {"known_error": "None applies, since it gives no value."}}, "run_times": {"this_property": ["The learned potential PET-OMat, first guess at the structure, which DFT may not use (48 atoms): 13 s on 4 vCPUs (AMD EPYC).", "The learned potential PET-OMat, screening and relaxations of candidate slabs, 5 runs: from 2.5 min (at most 96 atoms, 1 face) to 11 min (at most 200 atoms, 7 faces) on 16 vCPUs (AMD EPYC), summing to 31 min.", "r²SCAN+U relaxation in a fixed cell, 5 runs (spin-polarised): from 46 s (48 atoms, 36 k-points, 5 steps) to 24 min (192 atoms, 4 k-points, cell with vacuum, 8 steps) on 16 vCPUs, summing to 34 min.", "r²SCAN+U relaxation in a fixed cell (288 atoms, 4 k-points, spin-polarised, cell with vacuum, 6 steps): 30 min on 32 vCPUs (Intel Xeon).", "r²SCAN+U single point, 16 runs (spin-polarised): from 11 s (48 atoms, 36 k-points) to 8.9 min (144 atoms, 9 k-points, cell with vacuum) on 16 vCPUs, summing to 52 min.", "r²SCAN+U single point, 2 runs (144 atoms, 49 k-points, spin-polarised, cell with vacuum): 15 to 46 min each on 32 vCPUs.", "r²SCAN+U single point with band energies, 4 runs (spin-polarised): from 6 s (48 atoms, 16 k-points, bands at 1 k-point) to 14 min (288 atoms, 4 k-points, bands at 14 k-points, cell with vacuum) on 16 vCPUs, summing to 23 min.", "HSE06 single point with band energies (48 atoms, 16 k-points, bands at 1 k-point, spin-polarised): 27 s on 16 vCPUs (AMD EPYC).", "HSE06 single point, 2 runs (spin-polarised, cell with vacuum): 1.8 h (192 atoms, 1 k-point) and 2.9 h (96 atoms, 4 k-points) on 32 vCPUs (Intel Xeon).", "Together these used 236 vCPU-hours.", "These runs were for 5 cuts of its faces together."]}}